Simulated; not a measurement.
{"formula": "ErCuSn", "space_group": "P6_3/mmc", "property": "band gap", "method": {"name": "HSE06, without phonons or spin–orbit coupling", "program": "our DFT code", "known_error": "In our tests HSE06 closed several narrow gaps, of up to 0.3 eV, and an optical one of 0.75 eV. A zero can also be false where the real crystal has a lower symmetry."}, "notes": ["The remaining notes are on the crystal's structure and ground state.", "A real form can lie above another if it is made at high pressure or temperature. DFT can also misrank two forms, as r²SCAN puts rutile above anatase, and hcp Co above bcc.", "Er is calculated as trivalent, with its 4f electrons held in the core, so their moment and levels are left out. Its PAW file is pslibrary's, regenerated with an added f projector that was set by agreement with VASP.", "The ground state's values with spin–orbit coupling are our DFT code's without it, plus the changes that VASP finds in r²SCAN, since our DFT code can't add it with our PAW files that hold 4f electrons in the core."], "values": {"band_gap_eV": 0.0}, "structure": {"cell": {"a": 4.456, "c": 7.363}, "sites": [["Er", "2a", 0, 0, 0], ["Cu", "2c", "1/3", "2/3", 0.25], ["Sn", "2d", "1/3", "2/3", 0.75]], "relaxed_in": "r²SCAN", "starting_structure": "a calculated one from the Materials Project"}, "ground_state": {"method": "r²SCAN", "program": "our DFT code", "energy_above_hull_meV_per_atom": 80, "band_gap_eV": 0.0, "band_gap_with_spin_orbit_eV": 0.0, "magnetic_order_without_4f_moments": "none"}, "notes_on_the_results": {"notes": ["The remaining notes are on the crystal's structure and ground state.", "The crystal lies 80 meV per atom above another structure of this formula, one built by analogy with a form of ErAuSn, in space group F-43m."]}, "run_times": {"this_property": ["Our DFT code, HSE06 single point with band energies (6 atoms, 144 k-points, bands at 3 k-points): 62 s on 16 vCPUs (AMD EPYC)."]}}